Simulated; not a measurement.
{"formula": "RaAtF", "space_group": "P4/nmm", "property": "refractive index and optical absorption", "method": {"name": "r²SCAN+rVV10 by independent particles, moved to HSE06's gap, without excitons, local fields, phonons or spin–orbit coupling", "program": "dft", "known_error": "In our tests on 54 crystals with direct gaps over 1.2 eV, it missed the refractive index measured below the gap by 3% on average, while Abbe numbers were about a quarter too high, and absorption near the edge was often only half the measured."}, "notes": ["If p, d or f levels of At form a band edge, spin–orbit coupling mixes them, which can shrink the spread between polarisations.", "The onsets rest on HSE06's gap, which is too narrow in such halides, and leave out excitons, which lower a real edge and so take back part of that error. In our tests on five, that gap lay from 1.5 eV under the measured edge of absorption to 0.3 above it.", "The remaining notes are on the crystal's structure and ground state.", "Nearly all the compounds of At and Ra from which the hull is built are copies of like elements' compounds, so a missing competing phase is likelier than usual.", "Spin–orbit coupling, left out unless a result names it, is strong in At. In our r²SCAN tests it raised four astatides' formation energies by 0.2 eV per At atom, lowered KAtF₄'s by as much, and narrowed the astatides' gaps by up to 0.9 eV.", "The gap in r²SCAN+rVV10 is typically 20 to 30% too narrow, by our tests.", "With spin–orbit coupling a gap in r²SCAN+rVV10 is usually too narrow, so it needn't be nearer the real one than the gap without."], "caution": "Some of these results are doubtful; see the notes after them.", "values": {"refractive_index_at_long_wavelengths": 2.01, "electronic_permittivity": 4.02, "refractive_index_at_589_nm": 2.07, "refractive_index_at_589_nm_by_polarisation": {"across c": 2.07, "along c": 2.06}, "birefringence_at_long_wavelengths": 0.01, "birefringence_at_589_nm": 0.011, "abbe_number": 23, "onset_of_direct_absorption_at_1_per_μm_eV": 4.19, "onset_above_band_gap_eV": 0.04, "onset_of_direct_absorption_at_10_per_μm_eV": 5.14, "direct_absorption_at_589_nm_per_μm": 0, "efficiency_of_an_ideal_solar_cell_0.5_μm_thick_by_direct_absorption_percent": 0.0}, "structure": {"origin_choice": 2, "cell": {"a": 4.852, "c": 8.17}, "sites": [["Ra", "2c", 0.25, 0.25, 0.1632], ["At", "2c", 0.25, 0.25, 0.6523], ["F", "2a", 0.75, 0.25, 0]], "relaxed_in": "r²SCAN+rVV10", "starting_structure": "a guess, made by putting other elements into another crystal's structure, with its cell estimated from like compounds, by learned potentials and a fit to DFT's volumes"}, "ground_state": {"method": "r²SCAN+rVV10", "program": "dft", "energy_above_hull_meV_per_atom": 0, "magnetic_order": "none"}, "notes_on_the_results": {"notes": ["Every transition is moved up by 0.28 eV, which makes the least direct gap 4.15 eV, as in HSE06. That is also its band gap.", "The transition across r²SCAN+rVV10's least direct gap, at Γ, is allowed: its Kane energy 2|p|²/m is 7.96 eV, as a mean over polarisations (12 across c and 0.00 along c). That is summed over the 2 transitions within about 0.03 eV of the lowest.", "Some polarisation reaches 1 per μm at 4.17 eV, and at 4.43 eV all of them do, a spread of 0.26 eV. By axis, it is first reached at 4.17 eV across c and 4.43 eV along c.", "Up to 11 eV, the mean ε₂, smoothed by 0.1 eV, has peaks of 10 at 6.3 eV and 3.1 at 9.2 eV.", "Spin–orbit coupling, which is left out, narrows the least direct gap by 0.99 eV, and may move the onsets by as much. A solar cell's efficiency could be far from this one."]}, "run_times": {"this_property": ["HSE06 single point (6 atoms, 32 k-points): 17 s on 16 vCPUs (Intel Xeon).", "r²SCAN+rVV10 single point with independent-particle optics, 2 runs (6 atoms, 96 k-points): 29 s (1 k-point for the optics, 27 empty bands) and 3.4 min (44 empty bands, k·p interpolation between the k-points) on 4 vCPUs (Intel Xeon).", "Together these used 20 vCPU-minutes."]}}